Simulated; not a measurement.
{"property": "binding energies and charge levels of a defect pair", "host": "wurtzite AlN", "formula": "AlN", "space_group": "P6_3mc", "defect": "a vacancy of Al next to an interstitial H", "symbol": "v_Al–H_i", "method": "The defects' values and the gaps are calculated by DFT, and not measured. The main ones are the hybrid HSE06's, with PBE0's and r²SCAN's beside them where those were obtained. The program is the DFT code (and for some runs version 0.2.0), a plane-wave PAW code, at 420 eV, with one mean-value k-point in each supercell. In every functional the cell is held at r²SCAN's lattice, and the host's sites and the distances between them are r²SCAN's. At each charge r²SCAN relaxed many starts in the small cell (sites, bonds made or broken, spins and random moves), and the best of those in the main cell. HSE06 then relaxed the best few at the charges that might be stable, with further starts where a carrier might settle on one atom. PBE0, whose gap is wider, relaxed HSE06's lowest states again. Charged cells have Kumagai and Oba's correction (Phys. Rev. B 89, 195205), by our own code, with the static permittivity. Band edges are the perfect crystal's in the same functional, a hybrid's from a coarse mesh plus r²SCAN's change to a fine one, and they aren't shifted to the measured gap. As a check of the size, r²SCAN's lowest structures were relaxed again in the large cell. There is no spin–orbit coupling, dispersion term or vibrational energy. Each run's spin is collinear and fixed. Open shells with no net spin were tried only on dangling bonds in a covalent crystal, or where some moments had turned over by themselves. Holes on separate anions were mostly tried only with parallel spins, so their net spin is undecided.", "known_error": "Against 60 measured levels of pairs, most of them in Si and none a deep one in an oxide, this method's HSE06 missed by 0.09 eV on average and by at most 0.42, so close levels or spins may be in the wrong order, and 14 of the 60 came out metastable or at or beyond a band's edge. Against 18 measured binding energies HSE06 missed by 0.21 eV on average and by at most 0.74, nearly always binding too strongly. Other functionals' values weren't checked against measurements. Levels in wide-gap oxides and nitrides are probably less sure, since they move with the share of exact exchange. The large cell moved about 95% of r²SCAN's levels and bindings by 0.09 eV or less, though it tends to move a layered host's further. Searching 61 defects again, with three times the random moves, found a lower state in HSE06 for 5 of them, by 0.2 to 0.5 eV, and at 7 of 183 stable charges.", "definitions": "The two parts are nearest neighbours of their kinds of site, and an interstitial lies beside its partner or on an atom beside it. A binding energy is the separate parts' energy less the pair's, so it's positive where they attract. At a fixed charge the parts share it in the cheapest way that their counted states allow, which may leave a hole (h⁺) or an electron (e⁻) to the crystal. At a given Fermi level each has its own stable charge, and electrons come and go at that level. A neutral defect is the lowest of its neutral state and its charged ones with their carriers given to the crystal, at the band's edge or self-trapped. Each charge has the lowest sites, shape and spin that were found for it, so a level may join states on unlike sites. Levels are thermodynamic. Stable charges, structures and unlabelled values are HSE06's. A level at or just beyond an edge is of a localised state, and may lie inside the real gap, above all where HSE06's is too narrow. Another functional's values are for the same charges, from its own valence band, and may lie outside its own gap. They're left out where no such state was obtained in it, or its lowest isn't counted. A state isn't counted if a carrier has over 30% of its weight spread on the far half of the atoms, so shallow, hydrogen-like levels are missing, and such a donor or acceptor shows as charged across the gap. Nor is one in which the host breaks down at an extreme charge, by joining its anions with more holes than the parts bring or by further atoms leaving their sites, though most that have a milder charge's shape do count, as do most pairs with v_O at +2. Such states weren't searched in full. A state's energy is its cell's less the perfect cell's, with its electrons exchanged at the valence band's top and no reservoir for its atoms. Its nearest atoms are in Å from its middle. An atom's moment is the spin in its share of the cell, which can be a neighbour's dangling bond's. A small v is a vacancy.", "notes_with_values_in_HSE06_unless_they_name_another_method": ["Some of these results are doubtful; see the notes after them."], "band_gap_eV": {"HSE06": 5.6, "PBE0": 6.32, "r2SCAN": 4.88}, "binding_energies": {"at_fixed_charge": [{"reaction": "v_Al(0) + H_i(+1) → v_Al–H_i(+1)", "binding_eV": {"HSE06": 2.55, "PBE0": 2.57, "r2SCAN": 2.43, "r2SCAN_in_the_large_cell": 2.43}}, {"reaction": "v_Al(-1) + H_i(+1) → v_Al–H_i(0)", "binding_eV": {"HSE06": 3.53, "PBE0": 3.53, "r2SCAN": 3.53, "r2SCAN_in_the_large_cell": 3.53}}, {"reaction": "v_Al(-2) + H_i(+1) → v_Al–H_i(-1)", "binding_eV": {"HSE06": 4.05, "PBE0": 4.05, "r2SCAN": 4.09, "r2SCAN_in_the_large_cell": 4.1}}, {"reaction": "v_Al(-3) + H_i(+1) → v_Al–H_i(-2)", "binding_eV": {"HSE06": 4.6, "PBE0": 4.6, "r2SCAN": 4.61, "r2SCAN_in_the_large_cell": 4.59}}], "by_fermi_level_in_HSE06": [{"fermi_level": "the valence band's top", "reaction": "v_Al(+1) + H_i(+1) + e⁻ → v_Al–H_i(+1)", "binding_eV": {"HSE06": 1.53}}, {"fermi_level": "mid-gap", "reaction": "v_Al(-2) + H_i(+1) + e⁻ → v_Al–H_i(-2)", "binding_eV": {"HSE06": 4.55}}, {"fermi_level": "the conduction band's bottom", "reaction": "v_Al(-3) + H_i(-1) → v_Al–H_i(-2) + 2 e⁻", "binding_eV": {"HSE06": -0.13}}], "between_neutral_defects_in_HSE06": {"binding_eV": {"HSE06": 5.58}, "with_their_carriers_in_the_crystal": []}}, "stable_charges_in_HSE06": [1, 0, -1, -2], "charge_transition_levels": [{"transition": "(+1/0)", "above_valence_band_eV": {"HSE06": 1.04, "PBE0": 1.43, "r2SCAN": 0.4, "r2SCAN_in_the_large_cell": 0.41}, "below_conduction_band_in_HSE06_eV": 4.56}, {"transition": "(0/-1)", "above_valence_band_eV": {"HSE06": 1.89, "PBE0": 2.26, "r2SCAN": 1.38, "r2SCAN_in_the_large_cell": 1.4}, "below_conduction_band_in_HSE06_eV": 3.71}, {"transition": "(-1/-2)", "above_valence_band_eV": {"HSE06": 2.3, "PBE0": 2.67, "r2SCAN": 1.86, "r2SCAN_in_the_large_cell": 1.84}, "below_conduction_band_in_HSE06_eV": 3.3}], "parts_alone": {"v_Al": {"stable_charges_in_HSE06": [1, 0, -1, -2, -3], "charge_transition_levels": [{"transition": "(+1/0)", "above_valence_band_eV": {"HSE06": 1.01, "PBE0": 1.41, "r2SCAN": 0.33, "r2SCAN_in_the_large_cell": 0.35}, "below_conduction_band_in_HSE06_eV": 4.59}, {"transition": "(0/-1)", "above_valence_band_eV": {"HSE06": 2.03, "PBE0": 2.39, "r2SCAN": 1.5, "r2SCAN_in_the_large_cell": 1.51}, "below_conduction_band_in_HSE06_eV": 3.57}, {"transition": "(-1/-2)", "above_valence_band_eV": {"HSE06": 2.4, "PBE0": 2.77, "r2SCAN": 1.94, "r2SCAN_in_the_large_cell": 1.96}, "below_conduction_band_in_HSE06_eV": 3.2}, {"transition": "(-2/-3)", "above_valence_band_eV": {"HSE06": 2.85, "PBE0": 3.22, "r2SCAN": 2.38, "r2SCAN_in_the_large_cell": 2.34}, "below_conduction_band_in_HSE06_eV": 2.75}]}, "H_i": {"stable_charges_in_HSE06": [1, -1], "charge_transition_levels": [{"transition": "(+1/-1)", "above_valence_band_eV": {"HSE06": 3.23, "PBE0": 3.61, "r2SCAN": 2.62, "r2SCAN_in_the_large_cell": 2.62}, "below_conduction_band_in_HSE06_eV": 2.37}], "levels_of_metastable_charges_between": [{"transition": "(+1/0)", "above_valence_band_eV": {"HSE06": 4.07, "r2SCAN": 3.36}, "below_conduction_band_in_HSE06_eV": 1.53}, {"transition": "(0/-1)", "above_valence_band_eV": {"HSE06": 2.39, "r2SCAN": 1.87}, "below_conduction_band_in_HSE06_eV": 3.2}]}}, "states": [{"method": "HSE06", "charge": 2, "stable_for_fermi_levels_eV": null, "net_spin_μB": 2, "structure": "One H lies between the sites, with 1 N at 1.04 Å. A 4-fold site of Al is empty, 1.56 Å from the H. Of the host's other atoms, these have drawn apart: Al–N from 1.90 to 2.91 Å. Its largest moments, in μB, are 0.83 on N, 0.82 on N, 0.82 on N and -0.80 on N. With opposed moments it may be a broken-symmetry stand-in, in which case the true spin state and the gaps to other spins may differ.", "energy_eV": {"HSE06": 530.026}, "of_which_Kumagai_Oba_correction_eV": 0.512}, {"method": "HSE06", "charge": 1, "stable_for_fermi_levels_eV": [0.0, 1.04], "net_spin_μB": 1, "structure": "One H lies between the sites, with 1 N at 1.02 Å. A 4-fold site of Al is empty, 0.95 Å from the H. Its largest moments, in μB, are 0.83 on N, 0.83 on N and -0.79 on N. With opposed moments it may be a broken-symmetry stand-in, in which case the true spin state and the gaps to other spins may differ.", "energy_eV": {"HSE06": 528.259}, "of_which_Kumagai_Oba_correction_eV": 0.103, "nearest_atoms": ["H 0.39 -0.23 -0.15", "N 1.23 -0.71 -0.47", "N -2.15 -0.79 -0.52", "N -0.39 0.23 2.29", "N -0.39 2.27 -0.52", "Al 1.17 -0.67 -2.38", "Al 1.17 -2.50 0.16", "Al 2.75 0.25 0.16"], "next_state_found": {"method": "HSE06", "higher_by_eV": {"HSE06": 0.04}, "net_spin_μB": 3, "structure": "One H lies between the sites, with 1 N at 1.02 Å. A 4-fold site of Al is empty, 0.94 Å from the H. Its largest moments, in μB, are 0.84 on N, 0.83 on N and 0.81 on N."}}, {"method": "HSE06", "charge": 0, "stable_for_fermi_levels_eV": [1.04, 1.89], "net_spin_μB": 2, "structure": "One H lies between the sites, with 1 N at 1.02 Å. A 4-fold site of Al is empty, 0.96 Å from the H. Its largest moments, in μB, are 0.77 on N, 0.76 on N and 0.22 on N.", "energy_eV": {"HSE06": 529.303}, "of_which_Kumagai_Oba_correction_eV": 0, "nearest_atoms": ["H 0.00 0.47 -0.11", "N 0.00 1.41 -0.50", "N 0.00 -0.47 2.13", "N 1.75 -1.48 -0.55", "N -1.75 -1.48 -0.55", "Al 1.58 2.24 0.13", "Al -1.58 2.24 0.13", "Al 0.00 1.33 -2.40"], "next_state_found": {"method": "HSE06", "higher_by_eV": {"HSE06": 0.04}, "net_spin_μB": 0, "structure": "One H lies between the sites, with 1 N at 1.03 Å. A 4-fold site of Al is empty, 0.96 Å from the H. Its largest moments, in μB, are -0.81 on N and 0.81 on N. With opposed moments it may be a broken-symmetry stand-in, in which case the true spin state and the gaps to other spins may differ."}}, {"method": "HSE06", "charge": -1, "stable_for_fermi_levels_eV": [1.89, 2.3], "net_spin_μB": 1, "structure": "One H lies between the sites, with 1 N at 1.03 Å. A 4-fold site of Al is empty, 0.95 Å from the H. Its largest moments, in μB, are 0.76 on N.", "energy_eV": {"HSE06": 531.189}, "of_which_Kumagai_Oba_correction_eV": 0.3, "nearest_atoms": ["H 0.00 0.44 -0.17", "N 0.00 1.43 -0.44", "N 1.68 -1.39 -0.42", "N -1.68 -1.39 -0.42", "N 0.00 -0.43 2.33", "Al 0.00 1.34 -2.35", "Al 1.58 2.25 0.18", "Al -1.58 2.25 0.18"], "next_state_found": {"method": "HSE06", "higher_by_eV": {"HSE06": 0.07}, "net_spin_μB": 1, "structure": "One H lies between the sites, with 1 N at 1.03 Å. A 4-fold site of Al is empty, 0.95 Å from the H. Its largest moments, in μB, are 0.80 on N."}}, {"method": "HSE06", "charge": -2, "stable_for_fermi_levels_eV": [2.3, 5.6], "net_spin_μB": 0, "structure": "One H lies between the sites, with 1 N at 1.03 Å. A 4-fold site of Al is empty, 0.94 Å from the H.", "energy_eV": {"HSE06": 533.485}, "of_which_Kumagai_Oba_correction_eV": 0.983, "nearest_atoms": ["H 0.00 0.44 -0.15", "N 0.00 1.42 -0.47", "N -1.70 -1.41 -0.49", "N 1.70 -1.41 -0.49", "N 0.00 -0.42 2.37", "Al 0.00 1.33 -2.37", "Al 1.57 2.24 0.16", "Al -1.57 2.24 0.17"], "next_state_found": {"method": "HSE06", "higher_by_eV": {"HSE06": 0.14}, "net_spin_μB": 0, "structure": "One H lies between the sites, with 1 N at 1.03 Å. A 4-fold site of Al is empty, 0.93 Å from the H."}}, {"method": "HSE06", "charge": -4, "stable_for_fermi_levels_eV": null, "net_spin_μB": 0, "structure": "One H lies between the sites, with 3 Al at 1.73 to 1.74 Å. A 4-fold site of Al is empty, 2.56 Å from the H.", "energy_eV": {"HSE06": 545.738}, "of_which_Kumagai_Oba_correction_eV": 3.507}], "search": {"charges_tried": [-4, -3, -2, -1, 0, 1, 2], "r2SCAN_relaxations_in_the_small_cell": 424, "r2SCAN_relaxations_in_the_main_cell": 29, "HSE06_relaxations": 17}, "host_crystal": {"lattice": "relaxed in r²SCAN", "primitive_cell_Å": ["3.1066 0.0000 0.0000", "-1.5533 2.6904 0.0000", "0.0000 0.0000 4.9785"], "atoms_Å": ["Al 0.0000 1.7936 0.0010", "Al 1.5533 0.8968 2.4902", "N 0.0000 1.7936 1.9008", "N 1.5533 0.8968 4.3900"], "static_permittivity_in_r2SCAN_xx_yy_zz": [7.7, 7.7, 9.1], "supercells": {"small": {"atoms": 72, "nearest_image_Å": 9.6}, "main": {"atoms": 160, "nearest_image_Å": 12.4, "matrix": [[-4, 0, 0], [1, -2, 2], [2, 5, 0]], "k_point": [0.188, 0.145, 0.25]}, "large": {"atoms": 320, "nearest_image_Å": 15.9}}}, "notes_on_the_results": {"notes_with_values_in_HSE06_unless_they_name_another_method": ["v_Al–H_i(+1) has another spin within 0.1 eV, so its spin is undecided.", "v_Al–H_i(0) has another spin within 0.1 eV, so its spin is undecided.", "v_Al(+1) has another spin within 0.1 eV, so its spin is undecided.", "In r²SCAN, at some Fermi levels, the atoms of v_Al are lower as another defect of charge +3, which isn't counted. There: One N lies on a 4-fold site of Al, with 3 N at 1.57 to 1.58 Å. A 4-fold site of N is empty, 2.01 Å from the N. Of the host's other atoms, these have drawn together: Al–N from 3.08 to 2.26 Å."]}, "run_times": ["search of many r²SCAN relaxations, four at a time, in the small cell, 12 runs (71 to 73 atoms): 466 to 1,619 s each on 16 vCPUs (AMD EPYC, Intel Xeon).", "r²SCAN relaxation, in the main cell, 30 runs: 26 to 312 s each on 8 vCPUs (AMD EPYC).", "HSE06 band edges, in the primitive cell (4 atoms): 8 s on 32 vCPUs (AMD EPYC).", "r²SCAN band edges, in the primitive cell, 2 runs (4 atoms): 6 to 10 s each on 32 vCPUs (AMD EPYC).", "HSE06 relaxation, in the main cell, 18 runs: 5 to 13 s each on one H100.", "r²SCAN relaxation, in the large cell: 29 s on 32 vCPUs (AMD EPYC).", "r²SCAN relaxation, in the large cell, 4 runs: 5 to 7 s each on one H100.", "PBE0 relaxation, in the main cell, 5 runs: 4 to 7 s each on one H100.", "PBE0 band edges, in the primitive cell (4 atoms): 9 s on 32 vCPUs (AMD EPYC)."]}